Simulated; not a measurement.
{"formula": "Pt12Cu3Al", "space_group": "P4/mmm", "property": "optical response and colour of a metal", "method": {"name": "r²SCAN", "program": "dft", "known_error": "In our tests on 21 metals, its reflectance near 633 nm missed the measured one by 4 percentage points in the median, but by 19 to 28 in copper, TiN and AuAl₂, and in an earlier test by 38 in VN."}, "notes": ["The spectrum is that of independent particles, without local fields or spin–orbit coupling. The free electrons' damping isn't calculated, but taken as 0.1 eV. The transitions between bands are smeared by 0.1 eV, and their lifetimes, which would smooth peaks and dips, are left out.", "A reflectance is a flat surface's at normal incidence, and the colour is that of its mirror reflection in daylight. They and ε are means over polarisations. The film is free-standing and has that mean ε, and the sunlight is AM1.5G. The sphere is far smaller than the wavelength, and a value for a range is a mean over photon energy.", "The lowest plasmon is taken as the first energy at which ε₁ rises through zero with an ε₂ under 2, or under 5 if that zero is sharp. The strongest peak of energy loss can lie far higher. Over 8 eV ε₁ often grazes zero, so the plasmon can be many eV wide, and another zero could have counted. Its energy hasn't been tested against measurement."], "structure": {"cell": {"a": 3.872, "c": 15.476}, "sites": [["Pt", "1a", 0, 0, 0], ["Pt", "1b", 0, 0, 0.5], ["Pt", "2g", 0, 0, 0.2497], ["Pt", "4i", 0, 0.5, 0.1246], ["Pt", "4i", 0, 0.5, 0.375], ["Cu", "1c", 0.5, 0.5, 0], ["Cu", "2h", 0.5, 0.5, 0.2486], ["Al", "1d", 0.5, 0.5, 0.5]], "relaxed_in": "r²SCAN", "starting_structure": "a calculated one from the Alexandria database"}, "values": {"unscreened_plasma_energy_of_free_electrons_eV": 5.21, "least_unscreened_plasma_energy_over_polarisations_eV": 5.0, "polarisation_of_plasmon_and_onset": "none, as they are those of the mean ε", "lowest_plasmon_eV": 22.64, "interband_onset_eV": null, "reflectance_percent": {"450 nm": 64, "550 nm": 70, "633 nm": 73, "650 nm": 73}, "permittivity_at_633_nm": {"ε1": -18, "ε2": 22}, "interband_ε2": {"0.5 eV": 132, "0.75 eV": 81, "1 eV": 67, "1.25 eV": 37, "1.5 eV": 30, "2 eV": 21, "3 eV": 11, "5 eV": 4.7}, "plasmonic_quality_−ε1/ε2_at_633_nm": 0.8, "colour_CIELAB": {"L*": 87, "a*": 0, "b*": 5, "C*": 5}, "sunlight_absorbed_by_an_opaque_piece_percent": 25, "daylight_through_a_10_nm_film_percent": 20, "width_of_hyperbolic_range_eV": 0.0, "absorption_of_a_small_sphere_in_water_um2_per_um3": {"400 to 700 nm": 15, "700 to 1350 nm": 2.6}, "mean_interband_ε2_from_800_to_2500_nm": 63}, "ground_state": {"method": "r²SCAN", "program": "dft", "energy_above_hull_meV_per_atom": 12, "magnetic_order": "none"}, "notes_on_the_results": {"notes": ["The free electrons' plasma energy is 5.21 eV (5.3 across c and 5.0 along c). The mean ε₁ first rises through zero at 5.91 eV, but with an ε₂ of 4.0 that is too damped to count as a plasmon. With such a loss a zero counts only if its width is under a fifth of its energy, and this one's width is 2.59 eV. The lowest zero that is sharp, or has little loss, is the plasmon at 22.64 eV.", "The mean ε₂ of the transitions between bands is already over 1 at 0.3 eV, the lowest energy that is looked at, so no onset is given. A clear window, in which it stays under 1 just above the plasmon, is looked for only where the plasmon lies under 5 eV.", "At 633 nm, depending on the polarisation, it reflects 74% across c and 71% along c, a contrast of 2 points by the unrounded values.", "The absorption of a small sphere of it in water has no strong, clear peak between 0.5 and 5 eV, but rises to 106 μm² per μm³ by 5 eV. The sphere's plasmon needs ε₁ near −3.5 and a small ε₂.", "From 5.89 eV to 5.96 eV, ε₁ is negative for one polarisation and positive for another. But to count as hyperbolic it has to be larger in size than ε₂ in both, and no such range is 0.05 eV wide. Within that stretch it comes nearest at 5.93 eV, where ε is 0.14 + 4.0i across c and −0.11 + 4.1i along c."]}, "run_times": {"this_property": ["r²SCAN single point with independent-particle optics (16 atoms, 256 k-points, 128-point k-mesh for the optics, 274 bands, k·p interpolation between the k-points): 6.6 min on 4 vCPUs (Intel Xeon)."]}}